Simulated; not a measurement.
{"formula": "PdSO4", "space_group": "C2/c", "property": "point defect", "of": {"defect": "F on O's site", "site": ["O", "8f", 0.0135, 0.2173, 0.0932]}, "method": {"name": "DD-RSH-CAM supercell at one k-point, with the atoms held where r²SCAN left them after a search in PBEsol, and corrected for its size", "program": "VASP 6.6.1, with our DFT code for the band gap and the permittivities, and pydefect 0.10.1 for the correction", "known_error": "Seventeen donors' levels were 0.19 eV from measured ones on average, but the six deeper than 0.1 eV were 0.4 off and the worst 1.7."}, "notes": ["VASP then ran DD-RSH-CAM on three of the defect's structures and on the perfect cell, with the atoms held. Those are the states that were stable in r²SCAN or might become so, and the hybrid hasn't tested any other charge. The valence-band top is the perfect cell's highest level, moved by r²SCAN's step from its k-point to the true top, and the gap of 5.6 eV is DD-RSH-CAM's by our DFT code. DD-RSH-CAM's share of exact exchange falls from 100% at short range to 26% at long range, which is the inverse of the crystal's electronic permittivity, and is half way between at 0.4 Å. Where a band edge is made of d levels whose shell isn't full, DD-RSH-CAM's gap can be far too wide: by 1 to 3 eV in the monoxides from MnO to NiO (Liu et al., 2020, J. Phys.: Condens. Matter 32, 015502). In our tests it is 0.7 eV too wide in TiO₂, whose shell is empty, and in LiCoO₂, whose cobalt has no moment, it is 6.5 eV where HSE06 gives 4.2.", "Only the nearest neighbours are listed, so longer bonds may be left out.", "The remaining notes are on the crystal's structure and ground state.", "In our tests on compounds of Rh, Ir, Pd, Pt or Au with oxygen or a halogen, the gap in r²SCAN was typically 30 to 50% narrower than HSE06's, which may itself be too wide."], "caution": "Some of these results are doubtful; see the notes after them.", "structure": {"cell": {"a": 7.471, "b": 6.02, "c": 7.691, "beta": 99.67}, "sites": [["Pd", "4c", 0.25, 0.25, 0], ["S", "4e", 0, 0.0779, 0.25], ["O", "8f", 0.0135, 0.2173, 0.0932], ["O", "8f", 0.1682, 0.0577, 0.7856]], "relaxed_in": "r²SCAN", "starting_structure": "a calculated one from the Materials Project"}, "values": {"host_band_gap_eV": 5.65, "stable_charges": null, "transition_levels": [{"charges": "+1/-1", "above_valence_band_eV": null, "below_conduction_band_eV": null}]}, "ground_state": {"method": "r²SCAN", "program": "our DFT code", "energy_above_hull_meV_per_atom": 9, "magnetic_order": "none"}, "notes_on_the_results": {"notes": ["Charges from +1 to −1 were calculated, in a supercell of 48 atoms whose images lie 9.6 Å apart. There, at one mean-value k-point, away from Γ, VASP relaxed 16 defect structures with PBEsol, and then, with r²SCAN, the best at each charge that the defect held. A relaxation stops, often at its first step in the second functional, once it is predicted to gain under 4 meV more in the first or 8 meV in the second, and that gain is counted. One that runs out of steps may have up to 50 meV left. The size correction (after Kumagai and Oba) uses a static permittivity of 5.1 to 6.4 by axis. Of two sites it is on the one that is lowest at a charge of +1, by 0.01 eV in PBEsol. Its other charges were started only there, and on another site its levels may differ.", "The study in r²SCAN has these doubts. At a charge of −1, but for the move of the conduction-band bottom to HSE06's, electrons are bound hardly more deeply than in the perfect crystal, if at all, and may lie on the host. So that charge isn't counted. Whether a charge more negative than +1 is stable isn't known, since that turns on an energy that this method can't give. The hybrid ran only on its structures, so a level beside a charge of −1 isn't settled here either.", "As the Fermi level rises through the gap, the defect's charge seems to go from +1 to −1. (+1/−1) isn't settled, and came out 3.72 eV above the valence-band top and 1.93 eV below the conduction-band bottom. It takes more than one electron at once (negative U), and there the charge 0 lies 0.52 eV higher.", "Counting from the valence-band top, the study from r²SCAN's energies, in HSE06's gap of 3.2 eV, has (+1/−1) at 1.83 eV. That puts (+1/−1) 1.32 eV below HSE06's conduction-band bottom. Not all of that study's levels are settled.", "At a charge of +1, it has 1 S at 1.64 Å and 1 Pd at 2.16 Å, where O had 1 S at 1.49 Å and 1 Pd at 2.03 Å. At a charge of −1, it has 1 Pd at 1.92 Å, where O had 1 S at 1.49 Å and 1 Pd at 2.03 Å (of which 1 S is now 2.67 Å away), and lies 1.2 Å off the site.", "At a charge of +1, DD-RSH-CAM leaves a force of 2.0 eV/Å, net of any in the perfect cell, on an atom, so that state might gain up to some tenths of an eV by relaxing.", "The remaining notes are on the crystal's structure and ground state.", "The crystal lies 9 meV per atom above another structure of this formula, one from OQMD in space group P4_2/m."]}, "run_times": {"this_property": ["Our DFT code, r²SCAN DFPT permittivity and Born charges with their ground state (12 atoms, 147 k-points, further k-points of its own for the field's response): 57 s on 4 vCPUs (Intel Xeon 6975P-C).", "Our DFT code, RPA@r²SCAN dielectric matrix at one q-point with its ground state (12 atoms, 4 k-points, 711 empty bands, 150 eV screening cutoff): 13 s on 16 vCPUs (Intel Xeon).", "Our DFT code, DD-RSH-CAM single point (12 atoms, 108 k-points): 71 s on 16 vCPUs (Intel Xeon).", "Our DFT code, r²SCAN single point (12 atoms, 63 k-points): 6 s on 4 vCPUs (Intel Xeon Platinum 8488C).", "Our DFT code, HSE06 single point (12 atoms, 108 k-points): 41 s on 16 vCPUs (Intel Xeon).", "Our DFT code, r²SCAN single point with band energies (12 atoms, 108 k-points, bands at 4 k-points): 6 s on 4 vCPUs (AMD EPYC 9R45).", "Our DFT code, r²SCAN DFPT Γ-point phonons, permittivity and Born charges with their ground state (12 atoms, 147 k-points, further k-points of its own for the field's response): 6.8 min on 4 vCPUs (AMD EPYC 7R43).", "pydefect, finite-size charge corrections, 16 runs: 2 to 3 s each on 4 vCPUs (AMD EPYC), summing to 36 s.", "Its runs, timed or not, include those on the perfect crystal, and the semilocal search for the defect's structures."]}}